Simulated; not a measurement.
{"formula": "CuSnAs2", "space_group": "I-42d", "property": "orbital make-up of the electronic states", "method": {"name": "r²SCAN, with Löwdin's projections of the states", "program": "our DFT code", "known_error": "In our tests on 61 crystals, our DFT code and VASP agreed within 0.05 eV on a centre and 1 point on a share nine times in ten, but another choice of orbitals often changes a share by 10 to 60% of itself, and typically moves a centre by 0.1 eV, or by 0.3 for an early metal's d and 0.7 for a metal's p."}, "notes": ["Our DFT code projects the states on free atoms' orbitals, made orthogonal by Löwdin's method, and our own script averages over energy, so counts and shares are approximate.", "A shell's centre is the mean energy of the middle 80% of its filled states, over all its element's atoms, and its marks are the means around their 10% and 90% points. Its count includes its share of the bonds, so a formally empty shell has one too.", "Energies are from the Fermi level, and states are counted down to −12 eV, or −17 for Sn 5s, Sn 5p, As 4s and As 4p. A shell may have gaps between its marks, so its centre is a mean and needn't be a level. Weight in a distant band can pull a mark far out, and the centre too.", "Densities of states are of both spins, and are converged to about 5%, except beside narrow peaks and in dips. Those at the Fermi level are averaged over about 0.1 eV, so beside a steep edge they take in its tail.", "The rest of the states lies in shells that aren't named, such as most elements' outer s, or in no orbital, as between the atoms. Most metals' empty p shells aren't projected on, so their neighbours' counts and shares take in part of that weight.", "These states are calculated without spin–orbit coupling, which would split Sn 5p."], "structure": {"cell": {"a": 5.748, "c": 11.533}, "sites": [["Cu", "4a", 0, 0, 0], ["Sn", "4b", 0, 0, 0.5], ["As", "8d", 0.2076, 0.25, 0.125]], "relaxed_in": "r²SCAN", "starting_structure": "a calculated one from the Alexandria database"}, "values": {"filled_shells": {"Cu 3d": {"electrons_per_atom": 9.7, "centre_eV": -2.94, "lower_mark_eV": -3.8, "upper_mark_eV": -1.5}, "Sn 5s": {"electrons_per_atom": 1.4, "centre_eV": -7.66, "lower_mark_eV": -12.0, "upper_mark_eV": -4.0}, "Sn 5p": {"electrons_per_atom": 2.2, "centre_eV": null, "lower_mark_eV": null, "upper_mark_eV": -1.0}, "As 4s": {"electrons_per_atom": 1.7, "centre_eV": -10.85, "lower_mark_eV": -12.1, "upper_mark_eV": -4.8}, "As 4p": {"electrons_per_atom": 3.7, "centre_eV": -2.91, "lower_mark_eV": -5.9, "upper_mark_eV": -0.6}}, "states_at_the_fermi_level_per_eV_per_atom": 0.57, "mean_states_per_eV_per_atom_in_ranges_from_the_fermi_level": {"−1.5 to 0 eV": 0.57, "−0.3 to 0 eV": 0.51, "0 to 0.3 eV": 0.45, "0 to 1.5 eV": 0.17}, "shares_at_the_fermi_level_percent": {"As 4p": 65, "Cu 3d": 19, "Sn 5p": 8, "As 4s": 2, "Sn 5s": 1, "the rest": 4}, "states_at_the_fermi_level_per_eV_per_atom_of_its_element": {"Cu 3d": 0.45, "Sn 5s": 0.025, "Sn 5p": 0.18, "As 4s": 0.025, "As 4p": 0.75}}, "ground_state": {"method": "r²SCAN", "program": "our DFT code", "energy_above_hull_meV_per_atom": 41, "magnetic_order": "none"}, "notes_on_the_results": {"notes": ["Part of Sn 5p lies far down, among the s bands, which pull its lower mark down to −11.2 eV, and can pull its centre too, which comes out at −4.06 eV, so neither is given as a value.", "Within 1.5 eV of the Fermi level the density of states, per eV and atom and averaged over about 0.1 eV, is highest (0.69) at the lower end of that range. Unaveraged, it is under 0.002, as in a gap or a very light band, from about +1.07 to +1.42 eV."]}, "run_times": {"this_property": ["Our DFT code, r²SCAN single point with density of states (8 atoms, 7×7×7 k-mesh, 13×13×13 k-mesh for the density of states): 29 s on 16 vCPUs (AMD EPYC)."]}}